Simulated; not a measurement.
{"formula": "Rb2BaMnI6", "space_group": "R-3", "property": "magnetic ground state among collinear orders", "method": {"name": "r²SCAN+U+rVV10 (U = 1.7 eV on Mn)", "program": "dft", "known_error": "On oxides and halides with a U in our tests, it told rightly whether a magnet has a net moment or is an antiferromagnet in 158 of 184, missed measured ordered moments by 0.3 μB on average, and gave an order to 10 of 11 that really have none. Its competing phases and elements may have used any of our builds. Put on one zero, their energies agreed within 0.13 meV per atom in nine of ten, but about one magnetic run in fifty ended in another state."}, "notes": ["The moments are spins alone, and a site's is that within a sphere whose radius is about 0.4 of its atom's shortest bond.", "The values with spin–orbit coupling rest on a further run, with no atom moved and the spins started along c. All the others leave it out.", "In our tests on five chlorides and bromides, the gap in r²SCAN with a U was up to 1.5 eV too narrow.", "With spin–orbit coupling a gap in r²SCAN+U+rVV10 is usually too narrow, so it needn't be nearer the real one than the gap without."], "caution": "Some of these results are doubtful; see the notes after them.", "structure": {"cell": {"a": 8.786, "c": 20.278}, "sites": [["Rb", "6c", 0, 0, 0.2714], ["Ba", "3a", 0, 0, 0], ["Mn", "3b", 0, 0, 0.5], ["I", "18f", 0.0347, 0.426, 0.2479]], "relaxed_in": "r²SCAN+U+rVV10 (U = 1.7 eV on Mn)", "starting_structure": "a calculated one from the Alexandria database"}, "values": {"magnetic_order": "antiferromagnetic", "kind_of_order_is_decided_in_this_method": true, "net_moment_μB_per_formula_unit": 0.0, "site_moments_μB": {"Mn": [4.64, -4.64]}, "with_spin_orbit": {"sizes_of_spin_moments_μB": {"Mn": 4.63}}, "without_it_on_the_same_k_points": {"sizes_of_spin_moments_μB": {"Mn": 4.64}}, "list_of_orders": [{"order": "the ground state's order (spins opposed in all of the Mn–Mn pairs at 8.45 Å)", "energy_meV_per_magnetic_atom": -1.1}, {"order": "spins opposed in 1/3 of the Mn–Mn pairs at 8.45 Å", "energy_meV_per_magnetic_atom": -0.9}, {"order": "spins opposed in 2/3 of the Mn–Mn pairs at 8.45 Å", "energy_meV_per_magnetic_atom": -0.3}, {"order": "parallel spins", "energy_meV_per_magnetic_atom": 0}]}, "ground_state": {"method": "r²SCAN+U+rVV10", "program": "dft", "energy_above_hull_meV_per_atom": 66}, "notes_on_the_results": {"notes": ["By their coarse meshes of k-points, the list's energies can be several meV off.", "Spins are opposed in all of the Mn–Mn pairs at 8.45 Å and in none at 8.79 Å. The spins form alternating (001) layers, 6.8 Å apart. With its spins parallel, the net moment is 5.00 μB per formula unit, which counts the spin outside the spheres too. The spins lie 8.5 Å or more apart and hardly couple, so they would be paramagnetic at all but the lowest temperatures.", "This is the lowest state found from four collinear starts. The list's distances and energies, per Mn, are from rougher runs with fewer k-points, on the structure relaxed from parallel spins. With the full k-points, and relaxed only where that promised a gain, this state lies 0.6 meV per Mn below parallel spins. Relaxing this order promised next to no gain, so its structure is the one to which the parallel start relaxed.", "The ground state's band edges weren't searched for again with spin–orbit coupling, so its gap with that may be too wide."]}}